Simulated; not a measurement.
{"formula": "Ba8CaB6N12", "space_group": "Pm-3m", "property": "electronic permittivity and Born charges", "method": {"name": "HSE06 perturbation theory, with the ions held, on the structure from r²SCAN", "program": "dft", "known_error": "In our tests of HSE06 on 19 crystals without moments, the electronic permittivity was typically 2% from the measured one, and at worst 35% too low."}, "notes": ["The indices and the reflectance, at normal incidence, hold well below the gap and above the vibrations, and the polarisability is by Clausius and Mossotti's relation.", "Tensors have x along a and y in the plane of a and b, and a Born tensor is that of the atom at its site's listed position, with a row for each direction of the field. An element's sites are numbered in the structure's order.", "The structure's stability wasn't tested in HSE06.", "The remaining notes are on the crystal's structure and ground state.", "The gap in r²SCAN is typically 20 to 30% too narrow, by our tests."], "values": {"electronic_permittivity": 3.96, "refractive_index": 1.99, "principal_refractive_indices": [1.99, 1.99, 1.99], "birefringence": 0.0, "reflectance_below_the_gap": 0.11, "electronic_polarisability_Å3_per_formula_unit": 58.8, "electronic_permittivity_tensor": [[3.96, 0, 0], [0, 3.96, 0], [0, 0, 3.96]], "born_charges_e": [{"site": "Ba", "mean": 2.67, "tensor": [[2.67, -0.07, -0.07], [-0.07, 2.67, -0.07], [-0.07, -0.07, 2.67]]}, {"site": "Ca", "mean": 2.94}, {"site": "B1", "mean": 0.86, "tensor": [[3.51, 0, 0], [0, -0.46, 0], [0, 0, -0.46]]}, {"site": "B2", "mean": 0.93, "tensor": [[3.69, 0, 0], [0, -0.45, 0], [0, 0, -0.45]]}, {"site": "N1", "mean": -2.52, "tensor": [[-3.74, 0, 0], [0, -1.91, 0], [0, 0, -1.91]]}, {"site": "N2", "mean": -2.42, "tensor": [[-3.1, 0, 0], [0, -2.08, 0], [0, 0, -2.08]]}]}, "structure": {"cell": {"a": 7.914}, "sites": [["Ba", "8g", 0.2613, 0.2613, 0.2613], ["Ca", "1a", 0, 0, 0], ["B", "3c", 0, 0.5, 0.5], ["B", "3d", 0.5, 0, 0], ["N", "6e", 0.3286, 0, 0], ["N", "6f", 0.1691, 0.5, 0.5]], "relaxed_in": "r²SCAN", "starting_structure": "a guess, made by putting other elements into another crystal's structure, and relaxing or resizing it with learned potentials"}, "ground_state": {"method": "r²SCAN", "program": "dft", "energy_above_hull_meV_per_atom": 3, "magnetic_order": "none"}, "run_times": {"this_property": ["HSE06 single point (27 atoms, 3×3×3 k-mesh): 14 s on 16 vCPUs (AMD EPYC).", "HSE06 DFPT permittivity and Born charges with their ground state (27 atoms, 3×3×3 k-mesh, further k-points of its own for the field's response): 61 s on 32 vCPUs (AMD EPYC).", "Together these used 36 vCPU-minutes."]}}